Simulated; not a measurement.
{"property": "adsorption energy", "adsorbate": "CHF3", "adsorbate_name": "trifluoromethane", "adsorbate_formula": "CHF3", "surface": "α-quartz SiO₂(0001) with 9.7 geminal silanols per nm²", "series": ["Adsorption of the fluoromethanes on α-quartz SiO₂(0001) with 9.7 geminal silanols per nm², changing the number of F", "Adsorption of compounds of C on α-quartz SiO₂(0001) with 9.7 geminal silanols per nm², changing the ligands", "Adsorption of CHF3 on hydroxylated SiO₂, changing its form and face"], "definition": "The energy of the slab with one adsorbate, less those of the relaxed clean slab and the free adsorbate, so that a negative one means binding. It has no zero-point, thermal or spin–orbit term.", "method": "Plane-wave PAW DFT, with a dipole correction and Gaussian smearing of 0.01 eV, extrapolated to none. r²SCAN+rVV10 relaxed the slabs at a cutoff of 570 eV with the Γ point. rev-vdW-DF2, RPBE-D3, HSE06-D3 and ωB97M-V are self-consistent single points on those structures, at 510 eV (570 for ωB97M-V). D3 is the dftd3 library's, with zero damping for RPBE and Becke–Johnson damping for HSE06. The free adsorbate is in a box, at Γ. The DFT code's cutoffs are the middle of a smooth edge, and its single points have its search for lower electronic states. The slab's runs have no spin, and that with the adsorbate was tested for a magnetic state.", "slab": "The slab was cut from the bulk crystal, with five planes of Si. Its lowest layers are held at the bulk's places, and their cut bonds are capped with OH. Its top was annealed with the learned potential PET-MAD-S 1.6, and r²SCAN+rVV10 then chose among several forms. Its cell has 35 Si, 84 O and 28 H, and one adsorbate on one side, which is 0.70 per nm².", "search": "The learned potential PET-MAD with D3 and another learned potential proposed poses from 208 starts and 48 further moves. DFT took a few steps in 10 trials, and went on to relax 4. The search was for the whole molecule, and didn't look for its reactions, whose products may lie much lower. Starts were put in contact, so a barrier may lie between the gas and a structure here.", "known_errors": "Against 14 measured energies of small molecules on hydroxylated silica, r²SCAN+rVV10 failed our check. It missed them by 0.51 eV on average (95% of their mean), mostly binding too strongly, and changes between like cases by 0.30 eV (326%). The other methods' errors in the energies were 83% in rev-vdW-DF2, 78% in RPBE-D3, 101% in HSE06-D3 and 93% in ωB97M-V. All but one of those cases set a powder against the best site of a small patch of glass, which has deep hollows and strained Si. They leave out additions across a Si–O bond, by a rule made after the first results. On quartz, the one crystal, r²SCAN+rVV10's error was 5%. None of those adsorbates had F. In 76 adsorptions of molecules on silicon and, less often, its oxide and nitride, mostly weak ones, the mean differences from our values corrected to CCSD(T) were 8% (0.05 eV) for r²SCAN+rVV10, 10% for rev-vdW-DF2, 12% for ωB97M-V, 15% for RPBE-D3 and 17% for HSE06-D3. In 70 random cases, two searches that were at least as thorough as this one differed by over 0.05 eV in five (by up to 1.2 eV, or about 50%), and in a sixth only one of them found a minimum with the molecule whole. So a lower structure is missed in a few per cent or more. In 25 cases, 1.3 to 2 times the area moved the energy by 0.02 eV on average (1%), and 0.19 at most. In 27 cases on nine crystalline faces, a slab half as thick again moved it by 0.01 eV on average (1%) and 0.08 at most, but on rutile TiO₂(110) the thickness moved it by up to 0.3 eV (12%).", "adsorption_energy_eV": {"r²SCAN+rVV10": -0.28, "rev-vdW-DF2": -0.2, "RPBE-D3": -0.16, "HSE06-D3": -0.19, "ωB97M-V": -0.26}, "agreement": "The 5 functionals agree on the sign. They span 0.12 eV, or 43% of r²SCAN+rVV10's value.", "in_r²SCAN+rVV10": {"geometry": {"about": "A bond here is a distance within 0.4 Å of the sum of two covalent radii, or 0.3 Å with H.", "binding": "No atom of it is within bonding distance of the surface, and it has no ordinary hydrogen bond.", "pair_that_comes_nearest_to_a_bond_ang": {"adsorbate F to surface Si": 3.19}, "height_of_its_lowest_F_over_the_outermost_O_ang": 1.44, "its_most_changed_bonds_free_and_adsorbed_ang": {"C–F": [[1.338, 1.35], [1.339, 1.335], [1.338, 1.336]], "C–H": [[1.091, 1.09]]}, "largest_move_in_the_slab_but_for_H_ang": {"O": 0.04}, "shortest_distance_to_its_periodic_images_ang": 11.05}, "parts_of_the_energy_eV": {"straining_the_slab": 0.01, "straining_the_adsorbate": 0.0, "joining_the_two_in_those_shapes": -0.29}, "rVV10's_term_within_the_whole_eV": -0.14, "bader_charges_e": {"net_on_the_adsorbate's_atoms": -0.01}, "dipole_of_the_free_adsorbate_debye": 1.56, "shift_of_the_vacuum_level_on_adsorption_eV": -0.01, "vibrations": {"about": "Harmonic and unscaled. The slab is fixed. Modes against the surface are rough, and those under 100 cm⁻¹ aren't listed.", "free_per_cm": [3102, 1376, 1375, 1133, 1128, 1125, 696, 503, 503], "adsorbed_per_cm": [3127, 1374, 1366, 1137, 1133, 1089, 693, 505, 501], "change_of_zero_point_energy_on_adsorption_eV": 0.02}, "structure": {"about": "In Å, from the slab's nearest atom, with z along the outward normal.", "cell_ang": [[12.878, 0.0, 0.0], [-6.439, 11.153, 0.0], [0.0, 0.0, 26.0]], "adsorbate": ["C -3.02 0.14 2.51", "H -3.73 -0.69 2.42", "F -3.66 1.30 2.65", "F -2.27 0.22 1.39", "F -2.21 -0.03 3.55"], "nearest_atoms_of_the_slab": ["H 0.00 0.00 0.00", "O -4.95 -0.20 0.08", "H -1.28 -1.96 0.08", "H -4.61 1.59 -0.02", "H -2.20 2.79 0.12", "O -2.77 -0.20 -1.44", "O -0.33 -1.78 0.09", "O -3.30 -2.33 -0.20", "O -4.19 2.44 -0.24", "Si -4.02 -1.09 -0.94", "O 0.42 0.85 -0.22", "H -5.91 -0.38 0.04", "O -1.25 3.01 0.08", "H -3.70 -3.22 -0.05", "Si -0.34 2.10 -0.93"]}}, "orbital_levels_from_the_vacuum_eV": {"about": "A thin slab's edges differ from a thick crystal's, and may be those of either face. An empty level within 1.2 eV of the vacuum is left out.", "r²SCAN+rVV10": {"clean_slab_over_the_whole_zone": {"highest_filled": -8.37, "lowest_empty": -1.91}, "free_adsorbate": {"highest_filled": -9.95}, "with_the_adsorbate_on_the_mesh": {"highest_filled": -8.37, "lowest_empty": -1.9, "shares_of_those_on_the_adsorbate": [0.0, 0.01]}}, "HSE06": {"clean_slab_over_the_whole_zone": {"highest_filled": -9.29, "lowest_empty": -1.64}, "free_adsorbate": {"highest_filled": -11.04}, "with_the_adsorbate_on_the_mesh": {"highest_filled": -9.29, "lowest_empty": -1.63, "shares_of_those_on_the_adsorbate": [0.0, 0.01]}}}, "runs_below": "They are those on the slab with its adsorbate, and any that ran out of memory. The references' had like inputs, and are left out with their warnings. The first steps were stopped after six on purpose, which the DFT code can call a failure.", "run_times": ["relaxations with a learned potential, and not DFT (152 atoms): 9 s on one shared H100.", "search for poses with the learned potential PET-MAD-S 1.6.0 and D3 (152 atoms): 1,465 s on 16 vCPUs (AMD EPYC).", "r²SCAN+rVV10 first steps from several poses in the DFT code, 3 runs (152 atoms): 201 to 353 s each on 8 vCPUs (AMD EPYC).", "r²SCAN+rVV10 relaxation, 4 runs (152 atoms): 94 to 257 s each on 8 vCPUs (AMD EPYC).", "r²SCAN+rVV10 forces at displaced structures, for vibrations, in the DFT code (152 atoms): 788 s on 8 vCPUs (AMD EPYC).", "r²SCAN+rVV10 single point, 2 runs (152 atoms): 122 to 214 s each on 8 vCPUs (AMD EPYC).", "rev-vdW-DF2 and RPBE single points (152 atoms): 44 s on 8 vCPUs (AMD EPYC).", "HSE06 single point (152 atoms): 19 s on one H200.", "ωB97M-V single point (152 atoms): 17 s on one H200."]}